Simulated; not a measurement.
{"formula": "Rb2Ti(IO3)6", "space_group": "R-3", "property": "infrared spectrum", "method": {"name": "r²SCAN, from the harmonic vibrations at Γ and the Born charges", "program": "dft", "known_error": "In our tests of r²SCAN on 200 measured infrared and Raman lines of 41 crystals, half of the frequencies were within 1.6% and nine in ten within 7%, soft ones worst, but no intensity was compared with a measurement."}, "notes": ["By symmetry, the optical modes are 13Ag + 13Eg, seen in Raman spectra alone; and 13Au + 13Eu, seen in infrared spectra alone.", "Only a few kinds of bond are examined in naming a mode's motion, so it may also stretch others.", "The lines are at their harmonic, transverse frequencies. Stability away from Γ wasn't calculated. Intensities are areas, averaged over directions and for a mole of the formula as it's written. A relative one has the largest as 100, and is null where symmetry forbids the line. Brackets give the direction of the field that is absorbed. Only the main shares of the kinetic energy are given.", "The values leave out spin–orbit coupling.", "The remaining notes are on the crystal's structure and ground state.", "In a wide-gap oxide of Ti, V, Nb, Ta, Mo or W, the gap in r²SCAN is typically 0 to 15% below the measured edge of absorption, by our tests."], "values": {"infrared_active_lines": 26, "strongest_line_cm-1": 628, "its_intensity_km_per_mol": 9364, "total_intensity_km_per_mol": 25267, "highest_polar_longitudinal_frequency_cm-1": 833, "lines": [{"frequency_cm-1": 51, "symmetry": "Ag", "relative_intensity": null, "raman_active": true, "kinetic_energy": "I 68%, O 32%"}, {"frequency_cm-1": 61, "symmetry": "Eg", "relative_intensity": null, "raman_active": true, "kinetic_energy": "Rb 53%, I 30%, O 16%"}, {"frequency_cm-1": 61, "symmetry": "Au (∥ c)", "relative_intensity": 2, "raman_active": false, "kinetic_energy": "Rb 56%, O 29%"}, {"frequency_cm-1": 70, "symmetry": "Eu (⊥ c)", "relative_intensity": 4, "raman_active": false, "kinetic_energy": "Rb 40%, I 38%, O 21%"}, {"frequency_cm-1": 79, "symmetry": "Eg", "relative_intensity": null, "raman_active": true, "kinetic_energy": "I 44%, O 34%, Rb 22%"}, {"frequency_cm-1": 83, "symmetry": "Ag", "relative_intensity": null, "raman_active": true, "kinetic_energy": "Rb 89%"}, {"frequency_cm-1": 84, "symmetry": "Au (∥ c)", "relative_intensity": 2, "raman_active": false, "kinetic_energy": "I 56%, O 18%, Rb 18%"}, {"frequency_cm-1": 97, "symmetry": "Ag", "relative_intensity": null, "raman_active": true, "kinetic_energy": "I 80%"}, {"frequency_cm-1": 104, "symmetry": "Eu (⊥ c)", "relative_intensity": 4, "raman_active": false, "kinetic_energy": "I 34%, Rb 33%, O 27%"}, {"frequency_cm-1": 108, "symmetry": "Eg", "relative_intensity": null, "raman_active": true, "kinetic_energy": "I 58%, O 24%, Rb 19%"}, {"frequency_cm-1": 109, "symmetry": "Eu (⊥ c)", "relative_intensity": 0, "raman_active": false, "kinetic_energy": "I 66%, O 23%"}, {"frequency_cm-1": 112, "symmetry": "Au (∥ c)", "relative_intensity": 0, "raman_active": false, "kinetic_energy": "O 48%, I 47%"}, {"frequency_cm-1": 118, "symmetry": "Au (∥ c)", "relative_intensity": 0, "raman_active": false, "kinetic_energy": "I 52%, O 45%"}, {"frequency_cm-1": 120, "symmetry": "Eg", "relative_intensity": null, "raman_active": true, "kinetic_energy": "I 67%, O 31%"}, {"frequency_cm-1": 135, "symmetry": "Ag", "relative_intensity": null, "raman_active": true, "kinetic_energy": "I 59%, O 36%"}, {"frequency_cm-1": 141, "symmetry": "Au (∥ c)", "relative_intensity": 0, "raman_active": false, "kinetic_energy": "O 67%, Ti 21%"}, {"frequency_cm-1": 148, "symmetry": "Ag", "relative_intensity": null, "raman_active": true, "kinetic_energy": "O 86%"}, {"frequency_cm-1": 158, "symmetry": "Eu (⊥ c)", "relative_intensity": 13, "raman_active": false, "kinetic_energy": "O 70%, I 26%"}, {"frequency_cm-1": 167, "symmetry": "Eg", "relative_intensity": null, "raman_active": true, "kinetic_energy": "O 76%, I 20%"}, {"frequency_cm-1": 182, "symmetry": "Ag", "relative_intensity": null, "raman_active": true, "kinetic_energy": "O 91%"}, {"frequency_cm-1": 189, "symmetry": "Eu (⊥ c)", "relative_intensity": 0, "raman_active": false, "kinetic_energy": "O 86%"}, {"frequency_cm-1": 207, "symmetry": "Au (∥ c)", "relative_intensity": 0, "raman_active": false, "kinetic_energy": "O 85%"}, {"frequency_cm-1": 220, "symmetry": "Eg", "relative_intensity": null, "raman_active": true, "kinetic_energy": "O 86%"}, {"frequency_cm-1": 230, "symmetry": "Eu (⊥ c)", "relative_intensity": 5, "raman_active": false, "kinetic_energy": "O 88%"}, {"frequency_cm-1": 247, "symmetry": "Ag", "relative_intensity": null, "raman_active": true, "kinetic_energy": "O 96%"}, {"frequency_cm-1": 252, "symmetry": "Eg", "relative_intensity": null, "raman_active": true, "kinetic_energy": "O 88%"}, {"frequency_cm-1": 280, "symmetry": "Au (∥ c)", "relative_intensity": 1, "raman_active": false, "kinetic_energy": "O 77%, Ti 21%"}, {"frequency_cm-1": 297, "symmetry": "Eu (⊥ c)", "relative_intensity": 39, "raman_active": false, "kinetic_energy": "O 70%, Ti 21%"}, {"frequency_cm-1": 311, "symmetry": "Au (∥ c)", "relative_intensity": 4, "raman_active": false, "kinetic_energy": "O 90%"}, {"frequency_cm-1": 312, "symmetry": "Eg", "relative_intensity": null, "raman_active": true, "kinetic_energy": "O 90%"}, {"frequency_cm-1": 325, "symmetry": "Eu (⊥ c)", "relative_intensity": 1, "raman_active": false, "kinetic_energy": "O 87%"}, {"frequency_cm-1": 341, "symmetry": "Ag", "relative_intensity": null, "raman_active": true, "kinetic_energy": "O 94%"}, {"frequency_cm-1": 351, "symmetry": "Eg", "relative_intensity": null, "raman_active": true, "kinetic_energy": "O 91%"}, {"frequency_cm-1": 353, "symmetry": "Ag", "relative_intensity": null, "raman_active": true, "kinetic_energy": "O 80%, I 19%"}, {"frequency_cm-1": 373, "symmetry": "Eu (⊥ c)", "relative_intensity": 3, "raman_active": false, "kinetic_energy": "O 77%"}, {"frequency_cm-1": 380, "symmetry": "Au (∥ c)", "relative_intensity": 6, "raman_active": false, "kinetic_energy": "O 85%"}, {"frequency_cm-1": 413, "symmetry": "Eg", "relative_intensity": null, "raman_active": true, "kinetic_energy": "O 90%"}, {"frequency_cm-1": 427, "symmetry": "Ag", "relative_intensity": null, "raman_active": true, "kinetic_energy": "O 95%"}, {"frequency_cm-1": 431, "symmetry": "Eu (⊥ c)", "relative_intensity": 14, "raman_active": false, "kinetic_energy": "O 58%, Ti 29%"}, {"frequency_cm-1": 443, "symmetry": "Au (∥ c)", "relative_intensity": 8, "raman_active": false, "kinetic_energy": "O 61%, Ti 24%"}, {"frequency_cm-1": 628, "symmetry": "Eu (⊥ c)", "relative_intensity": 100, "raman_active": false, "kinetic_energy": "O 92%", "motion": "stretches I–O"}, {"frequency_cm-1": 646, "symmetry": "Eg", "relative_intensity": null, "raman_active": true, "kinetic_energy": "O 94%", "motion": "stretches I–O"}, {"frequency_cm-1": 657, "symmetry": "Au (∥ c)", "relative_intensity": 6, "raman_active": false, "kinetic_energy": "O 93%", "motion": "stretches I–O"}, {"frequency_cm-1": 730, "symmetry": "Au (∥ c)", "relative_intensity": 47, "raman_active": false, "kinetic_energy": "O 89%", "motion": "stretches I–O"}, {"frequency_cm-1": 731, "symmetry": "Ag", "relative_intensity": null, "raman_active": true, "kinetic_energy": "O 90%", "motion": "stretches I–O"}, {"frequency_cm-1": 755, "symmetry": "Eu (⊥ c)", "relative_intensity": 6, "raman_active": false, "kinetic_energy": "O 86%", "motion": "stretches I–O"}, {"frequency_cm-1": 760, "symmetry": "Eg", "relative_intensity": null, "raman_active": true, "kinetic_energy": "O 88%", "motion": "stretches I–O"}, {"frequency_cm-1": 764, "symmetry": "Ag", "relative_intensity": null, "raman_active": true, "kinetic_energy": "O 89%", "motion": "stretches I–O"}, {"frequency_cm-1": 793, "symmetry": "Eu (⊥ c)", "relative_intensity": 4, "raman_active": false, "kinetic_energy": "O 91%", "motion": "stretches I–O"}, {"frequency_cm-1": 806, "symmetry": "Au (∥ c)", "relative_intensity": 0, "raman_active": false, "kinetic_energy": "O 92%", "motion": "stretches I–O"}, {"frequency_cm-1": 822, "symmetry": "Eg", "relative_intensity": null, "raman_active": true, "kinetic_energy": "O 90%", "motion": "stretches I–O"}, {"frequency_cm-1": 849, "symmetry": "Ag", "relative_intensity": null, "raman_active": true, "kinetic_energy": "O 95%", "motion": "stretches I–O"}]}, "structure": {"cell": {"a": 11.476, "c": 11.471}, "sites": [["Rb", "6c", 0, 0, 0.3316], ["Ti", "3a", 0, 0, 0], ["I", "18f", 0.0194, 0.4035, 0.7761], ["O", "18f", 0.0443, 0.5736, 0.3612], ["O", "18f", 0.0569, 0.1542, 0.1037], ["O", "18f", 0.0634, 0.5408, 0.1235]], "relaxed_in": "r²SCAN", "starting_structure": "a measured one from the Crystallography Open Database"}, "ground_state": {"method": "r²SCAN", "program": "dft", "energy_above_hull_meV_per_atom": 0, "magnetic_order": "none"}, "notes_on_the_results": {"notes": ["The Born charges, as means over directions and each element's atoms, are 1.34 for Rb, 6.78 for Ti, 4.37 for I and −1.98 for O. A line's dipole needn't follow from the mean Born charges, since their principal values run from 2.98 to 5.76 for I and from −5.00 to −0.90 for O."]}, "run_times": {"this_property": ["r²SCAN DFPT Γ-point phonons, permittivity and Born charges with their ground state (27 atoms, 3×3×3 k-mesh, further k-points of its own for the field's response): 36 s on 16 vCPUs (AMD EPYC)."]}}